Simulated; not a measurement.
{"formula": "Hf2ZrTiN", "space_group": "P4/mmm", "property": "optical response and colour of a metal", "method": {"name": "r²SCAN", "program": "dft", "known_error": "In our tests on 21 metals, its reflectance near 633 nm missed the measured one by 4 percentage points in the median, but by 19 to 28 in copper, TiN and AuAl₂, and in an earlier test by 38 in VN."}, "notes": ["The spectrum is that of independent particles, without local fields or spin–orbit coupling. The free electrons' damping isn't calculated, but taken as 0.1 eV. The transitions between bands are smeared by 0.1 eV, and their lifetimes, which would smooth peaks and dips, are left out.", "A reflectance is a flat surface's at normal incidence, and the colour is that of its mirror reflection in daylight. They and ε are means over polarisations. The film is free-standing and has that mean ε, and the sunlight is AM1.5G. The sphere is far smaller than the wavelength, and a value for a range is a mean over photon energy.", "The lowest plasmon is taken as the first energy at which ε₁ rises through zero with an ε₂ under 2, or under 5 if that zero is sharp. The strongest peak of energy loss can lie far higher. Over 8 eV ε₁ often grazes zero, so the plasmon can be many eV wide, and another zero could have counted. Its energy hasn't been tested against measurement."], "values": {"unscreened_plasma_energy_of_free_electrons_eV": 4.27, "least_unscreened_plasma_energy_over_polarisations_eV": 3.73, "polarisation_of_plasmon_and_onset": "across c", "lowest_plasmon_eV": 9.7, "interband_onset_eV": null, "reflectance_percent": {"450 nm": 52, "550 nm": 52, "633 nm": 53, "650 nm": 53}, "permittivity_at_633_nm": {"ε1": 1.6, "ε2": 21}, "interband_ε2": {"0.5 eV": 57, "0.75 eV": 42, "1 eV": 30, "1.25 eV": 23, "1.5 eV": 21, "2 eV": 21, "3 eV": 16, "5 eV": 9.2}, "colour_CIELAB": {"L*": 77, "a*": 2, "b*": 0, "C*": 2}, "sunlight_absorbed_by_an_opaque_piece_percent": 43, "daylight_through_a_10_nm_film_percent": 24, "width_of_hyperbolic_range_eV": 0.0, "absorption_of_a_small_sphere_in_water_um2_per_um3": {"400 to 700 nm": 14, "700 to 1350 nm": 5.8}, "mean_interband_ε2_from_800_to_2500_nm": 33}, "structure": {"cell": {"a": 4.547, "c": 4.175}, "sites": [["Hf", "2e", 0, 0.5, 0.5], ["Zr", "1a", 0, 0, 0], ["Ti", "1c", 0.5, 0.5, 0], ["N", "1d", 0.5, 0.5, 0.5]], "relaxed_in": "r²SCAN", "starting_structure": "a calculated one from the Alexandria database"}, "ground_state": {"method": "r²SCAN", "program": "dft", "energy_above_hull_meV_per_atom": 117, "magnetic_order": "none"}, "notes_on_the_results": {"notes": ["The free electrons' plasma energy is 4.27 eV (4.5 across c and 3.7 along c). The plasmon is given for light polarised across c, where the crystal conducts best. That polarisation's ε₁ first rises through zero at 1.80 eV, but with an ε₂ of 18 that is too damped to count as a plasmon. The lowest zero that is sharp, or has little loss, is the plasmon at 9.70 eV.", "For light polarised across c, the ε₂ of the transitions between bands is already over 1 at 0.3 eV, the lowest energy that is looked at, so no onset is given. A clear window, in which it stays under 1 just above the plasmon, is looked for only where the plasmon lies under 5 eV.", "The absorption of a small sphere of it in water has no strong, clear peak between 0.5 and 5 eV, but rises to 57 μm² per μm³ by 5 eV. The sphere's plasmon needs ε₁ near −3.5 and a small ε₂.", "From 2.03 eV to 2.92 eV, ε₁ is negative for one polarisation and positive for another, and that is the widest of several such stretches. But to count as hyperbolic it has to be larger in size than ε₂ in both, and no such range is 0.05 eV wide. Within that stretch it comes nearest at 2.82 eV, where ε is −1.7 + 16i across c and 2.4 + 22i along c."]}, "run_times": {"this_property": ["r²SCAN single point with independent-particle optics (5 atoms, 686 k-points, 89 bands, k·p interpolation between the k-points): 61 s on 4 vCPUs (Intel Xeon)."]}}